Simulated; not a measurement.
{"material": "amorphous SiO₂/largely crystalline HfO₂ with an oxide layer of 50% Be and 50% Tm", "family": "dipole layers between amorphous silica and largely crystalline hafnia", "design": {"dopant": "Be", "codopant": "Tm", "share": 50}, "added_cations_1e14_per_cm2": {"Be": 3.63, "Tm": 3.63}, "method": "Learned potentials made this structure. NEP89 quenched the two films, and PET-MAD relaxed them, and then, with every mass set to 25 u, melted the middle of the stack at 5000 K, held it at 3200 K for 4.5 ps, cooled it to 1400 K in 9 ps and then to 100 K, and relaxed it. r²SCAN in our DFT code at 500 eV (PAW, Γ point, dipole correction) then relaxed it for up to 12 steps, towards 0.12 eV/Å. Atoms tagged 0 stayed where the potentials put them, and those tagged 2 moved as one body. The undoped stacks' and crystalline oxides' values were calculated beforehand in our DFT code, with the same PAW files. A threshold shift is the vacuum step of a blank, which is the same stack with a layer of HfO₂, less this stack's. The learned potential is poor for open 4f shells, so it melted Lu in place of Tm, and only the DFT relaxation tells the two apart. There Tm is trivalent, with its 4f electrons held in the core, so their levels are left out of the gap.", "check_against_measurements": "This method missed its check: for six elements, differences between mean shifts were 0.32 V off, where 0.25 was allowed and predicting no change gives 0.44. That supports a large change's direction, and not its size. The other quantities are unchecked. No measured shift was compared for Be. No measured shift was compared for Tm.", "limits": "There is no silicon channel, gate metal or fixed charge, and the layer was put at the interface by hand. The potentials have no explicit long-range electrostatics. PET-MAD's energies favour large dipoles more than r²SCAN's do, so it probably exaggerates differences between layers. The slab's free faces can set its gap. The melt's height is fixed by an assumed volume for each oxide, which the added thickness mostly repeats.", "note": "This is one small glass. Its step scatters from glass to glass by 0.6 to 1.2 V, depending on the layer, so only the mean of many is a prediction. A state's shares are as our DFT code divides it among the atoms, and another division would give other shares.", "caution": "Some of these results are doubtful; see the notes after them.", "zero_of_the_shifts": "The blank only adds HfO₂ to HfO₂, which should shift nothing, yet its vacuum step lies 0.26 ± 0.05 V from that of the stack with no layer, for an unknown cause. So the zero of these shifts is unsure by about that much, and those from the blank were mostly more negative than the measured ones. This layer's mean shift is negative from the blank and positive from the stack with no layer, so the calculation doesn't show which way it moves a threshold.", "threshold_shift_of_all_cells_V": {"mean": -0.06, "standard_error": 0.083, "cells": 127, "mean_from_the_stack_with_no_layer": 0.203}, "r2SCAN": {"vacuum_step_hafnia_less_silica_eV": -1.403, "slab_gap_eV": 4.111, "highest_filled_state_shares": {"Si": 0.01, "O": 0.93, "Hf": 0.04, "Be": 0.0, "Tm": 0.02}, "lowest_empty_state_shares": {"Si": 0.0, "O": 0.4, "Hf": 0.59, "Be": 0.0, "Tm": 0.0}, "threshold_shift_V": -0.223, "largest_force_left_eV_per_angstrom": 0.061, "dopants": {"Be": {"effective_coordination_number": 3.4, "oxygen_bond_angstrom": 1.586, "share_of_its_oxygens_on_Si": 0.31, "share_of_its_oxygens_on_Hf": 0.54}, "Tm": {"effective_coordination_number": 4.91, "oxygen_bond_angstrom": 2.184, "share_of_its_oxygens_on_Si": 0.53, "share_of_its_oxygens_on_Hf": 0.47}}, "Si_O_Si_bridges": 41, "oxygens_on_one_Si": 14, "O_O_bonds": 0}, "structure_from_the_learned_potentials": {"cell_angstrom": [10.5, 10.5, 28.0], "elements": "Si Si O O Si O O Si O Si Si Si O O O O Si Si O O O O Si O O O O O Si O Si O O O O O Si O Si O Si O O O O O O O O O Si O Si Si Si Si O Si O O O O O Si Si O O O O O O Si O O O O O O Hf O O O O O Hf O O Hf O Hf O O Hf O O O Hf Hf O Hf Hf O O Hf O O O O Hf Hf O Hf Hf Hf O O O O Hf O O O O O O O Hf O Hf Hf O O Hf O O O O Hf Hf Hf O Hf O O O Be Be Tm O O Tm O Be Tm O O O Tm O O Be O", "tags": "100111101110010111010010101001011010100111000111111010001110000100111010112212212112222221111121121222211212222121211112221111112122212121211122111111111111111111", "positions_angstrom": [[6.407, 6.453, 11.663], [10.06, 7.42, 6.127], [2.42, 7.739, 7.265], [3.537, 8.084, 9.612], [9.062, 9.295, 15.852], [0.553, 3.458, 9.254], [6.271, 3.538, 10.409], [6.4, 3.985, 6.673], [5.46, 10.215, 10.34], [5.573, 3.405, 15.163], [8.8, 1.073, 11.744], [7.18, 6.887, 5.82], [9.618, 8.591, 7.179], [3.615, 9.288, 14.545], [2.889, 2.609, 8.189], [1.285, 9.446, 10.023], [10.171, 3.706, 10.585], [7.311, 4.543, 9.546], [6.654, 5.325, 5.731], [5.803, 6.35, 17.699], [2.307, 5.9, 5.47], [6.117, 7.909, 5.09], [6.497, 0.958, 13.792], [0.992, 3.598, 6.663], [7.895, 1.335, 13.074], [8.722, 7.001, 5.261], [1.638, 7.121, 11.253], [6.251, 1.048, 8.237], [8.091, 9.01, 7.543], [5.806, 7.961, 11.657], [3.432, 8.661, 8.115], [2.181, 1.284, 10.342], [5.721, 2.359, 13.935], [0.709, 1.144, 8.111], [6.835, 6.016, 10.113], [4.889, 4.062, 7.243], [0.287, 10.2, 13.364], [2.571, 5.163, 7.944], [4.986, 8.916, 5.715], [4.269, 4.253, 14.779], [1.722, 0.287, 9.166], [1.807, 9.867, 16.813], [0.806, 8.001, 5.223], [0.138, 6.085, 6.888], [6.625, 2.439, 6.092], [3.446, 9.2, 11.859], [7.765, 0.993, 10.513], [9.882, 10.07, 14.718], [9.873, 2.241, 11.331], [8.787, 4.365, 10.155], [4.866, 4.077, 11.099], [2.778, 10.134, 8.108], [2.339, 8.386, 10.69], [1.266, 2.675, 7.998], [3.678, 4.028, 8.309], [6.469, 0.862, 6.612], [3.995, 4.416, 9.813], [5.117, 9.4, 11.689], [9.709, 10.293, 12.114], [7.447, 4.266, 7.872], [7.717, 10.283, 6.556], [4.834, 8.659, 7.321], [3.55, 8.438, 5.028], [6.779, 0.192, 9.522], [1.484, 5.181, 6.718], [7.299, 7.582, 7.306], [0.605, 4.349, 11.737], [7.706, 9.45, 9.04], [1.227, 1.012, 13.387], [5.354, 0.035, 5.687], [5.171, 5.394, 12.014], [2.321, 7.546, 5.65], [6.839, 4.426, 15.372], [7.871, 4.397, 19.298], [3.671, 4.312, 22.921], [6.117, 7.807, 22.968], [8.255, 5.814, 17.063], [6.436, 6.055, 21.156], [7.553, 0.807, 21.436], [2.62, 4.277, 19.378], [3.716, 6.052, 20.96], [6.13, 9.288, 17.663], [2.647, 7.828, 19.188], [8.97, 9.554, 20.959], [7.554, 4.306, 21.442], [8.924, 7.807, 22.917], [3.67, 0.808, 22.911], [2.305, 7.804, 21.438], [6.112, 0.802, 22.961], [1.363, 4.291, 17.817], [5.075, 0.883, 18.597], [7.506, 6.285, 12.787], [9.166, 9.441, 18.834], [10.418, 7.855, 19.206], [8.918, 0.809, 22.913], [2.913, 5.761, 17.314], [1.358, 7.715, 17.516], [10.218, 6.055, 22.545], [10.358, 0.664, 18.929], [2.305, 4.306, 21.442], [4.97, 9.553, 22.54], [6.435, 2.557, 21.154], [1.19, 9.556, 21.158], [6.788, 4.497, 17.558], [3.857, 8.502, 16.951], [6.116, 4.302, 22.972], [0.361, 5.98, 17.421], [8.964, 2.56, 20.96], [4.967, 6.053, 22.548], [2.302, 0.807, 21.44], [3.715, 2.563, 20.962], [9.3, 6.099, 18.806], [7.556, 7.804, 21.442], [4.009, 2.583, 18.855], [1.186, 6.054, 21.151], [0.176, 2.658, 17.317], [2.655, 5.592, 13.608], [7.826, 7.787, 19.162], [9.25, 2.546, 18.865], [8.922, 4.312, 22.918], [3.718, 9.552, 20.956], [1.185, 2.555, 21.151], [2.626, 0.804, 19.274], [5.186, 7.832, 19.492], [2.697, 2.64, 17.344], [1.234, 8.895, 13.213], [1.406, 1.039, 17.701], [7.8, 0.758, 19.274], [10.217, 9.554, 22.547], [4.156, 6.089, 18.905], [0.867, 7.803, 22.968], [0.861, 0.807, 22.969], [4.967, 2.555, 22.547], [5.158, 4.224, 18.903], [0.865, 4.303, 22.968], [10.373, 4.295, 19.204], [3.674, 7.806, 22.91], [4.22, 9.389, 18.778], [10.216, 2.556, 22.545], [6.754, 0.913, 17.409], [7.874, 2.628, 17.435], [7.821, 6.296, 14.819], [6.441, 9.554, 21.148], [8.964, 6.057, 20.959], [5.489, 2.738, 16.672], [2.748, 9.209, 13.327], [2.732, 8.978, 15.798], [3.66, 6.345, 15.357], [9.679, 6.184, 14.343], [8.495, 10.358, 16.977], [0.814, 6.337, 13.019], [9.976, 8.54, 16.959], [3.724, 4.544, 13.33], [1.83, 2.405, 11.983], [7.874, 8.347, 15.296], [6.538, 0.399, 15.32], [5.648, 6.945, 14.87], [5.578, 8.882, 15.527], [5.698, 10.286, 12.944], [1.894, 7.599, 15.588], [6.386, 7.77, 18.416], [3.818, 3.372, 12.162]]}, "structure_after_r2SCAN": {"cell_angstrom": [10.5, 10.5, 28.0], "elements": "Si Si O O Si O O Si O Si Si Si O O O O Si Si O O O O Si O O O O O Si O Si O O O O O Si O Si O Si O O O O O O O O O Si O Si Si Si Si O Si O O O O O Si Si O O O O O O Si O O O O O O Hf O O O O O Hf O O Hf O Hf O O Hf O O O Hf Hf O Hf Hf O O Hf O O O O Hf Hf O Hf Hf Hf O O O O Hf O O O O O O O Hf O Hf Hf O O Hf O O O O Hf Hf Hf O Hf O O O Be Be Tm O O Tm O Be Tm O O O Tm O O Be O", "tags": "100111101110010111010010101001011010100111000111111010001110000100111010112212212112222221111121121222211212222121211112221111112122212121211122111111111111111111", "positions_angstrom": [[6.473, 6.341, 11.577], [10.06, 7.42, 6.127], [2.42, 7.739, 7.265], [3.62, 8.073, 9.587], [9.293, 8.967, 15.654], [0.585, 3.493, 9.237], [6.32, 3.448, 10.326], [6.4, 3.985, 6.673], [5.58, 10.237, 10.361], [5.784, 3.084, 15.067], [8.958, 1.063, 11.63], [7.18, 6.887, 5.82], [9.618, 8.591, 7.179], [3.832, 9.286, 14.417], [2.889, 2.609, 8.189], [1.36, 9.385, 10.026], [10.215, 3.771, 10.567], [7.34, 4.494, 9.511], [6.654, 5.325, 5.731], [6.097, 6.039, 17.424], [2.307, 5.9, 5.47], [6.117, 7.909, 5.09], [6.745, 0.738, 13.703], [0.992, 3.598, 6.663], [8.087, 1.246, 12.989], [8.722, 7.001, 5.261], [1.905, 7.072, 11.337], [6.251, 1.048, 8.237], [8.091, 9.01, 7.543], [5.853, 7.834, 11.549], [3.432, 8.661, 8.115], [2.153, 1.267, 10.349], [5.831, 2.047, 13.838], [0.709, 1.144, 8.111], [6.827, 5.958, 10.009], [4.889, 4.062, 7.243], [0.407, 10.191, 13.233], [2.571, 5.163, 7.944], [4.986, 8.916, 5.715], [4.464, 3.924, 14.761], [1.721, 0.269, 9.172], [2.019, 9.511, 16.587], [0.806, 8.001, 5.223], [0.138, 6.085, 6.888], [6.625, 2.439, 6.092], [3.598, 9.233, 11.79], [7.903, 1.041, 10.412], [9.966, 9.869, 14.52], [9.974, 2.289, 11.308], [8.809, 4.357, 10.129], [4.939, 3.977, 11.054], [2.778, 10.134, 8.108], [2.459, 8.374, 10.699], [1.266, 2.675, 7.998], [3.678, 4.028, 8.309], [6.469, 0.862, 6.612], [4.012, 4.375, 9.82], [5.263, 9.303, 11.626], [9.887, 10.28, 11.933], [7.447, 4.266, 7.872], [7.717, 10.283, 6.556], [4.834, 8.659, 7.321], [3.55, 8.438, 5.028], [6.858, 0.222, 9.501], [1.484, 5.181, 6.718], [7.299, 7.582, 7.306], [0.648, 4.425, 11.693], [7.746, 9.449, 9.041], [1.248, 1.06, 13.364], [5.354, 0.035, 5.687], [5.274, 5.272, 11.976], [2.321, 7.546, 5.65], [7.046, 4.112, 15.185], [8.24, 4.075, 19.063], [4.054, 3.983, 22.67], [6.5, 7.477, 22.718], [8.542, 5.493, 16.844], [6.82, 5.726, 20.906], [7.936, 0.478, 21.186], [2.97, 3.941, 19.114], [4.099, 5.722, 20.71], [6.384, 8.973, 17.425], [2.983, 7.51, 18.96], [9.353, 9.225, 20.709], [7.937, 3.977, 21.192], [9.307, 7.478, 22.667], [4.053, 0.478, 22.661], [2.688, 7.475, 21.188], [6.495, 0.473, 22.711], [1.685, 3.958, 17.564], [5.426, 0.555, 18.465], [7.661, 6.148, 12.605], [9.554, 9.101, 18.599], [10.806, 7.517, 18.917], [9.301, 0.48, 22.662], [3.172, 5.514, 17.114], [1.699, 7.367, 17.251], [10.601, 5.725, 22.295], [10.719, 0.339, 18.697], [2.688, 3.977, 21.192], [5.353, 9.223, 22.29], [6.818, 2.228, 20.904], [1.573, 9.226, 20.908], [7.109, 4.176, 17.374], [4.076, 8.151, 16.697], [6.499, 3.972, 22.722], [0.668, 5.638, 17.133], [9.347, 2.231, 20.71], [5.35, 5.724, 22.298], [2.685, 0.477, 21.19], [4.098, 2.233, 20.711], [9.639, 5.772, 18.531], [7.94, 7.475, 21.191], [4.359, 2.274, 18.58], [1.569, 5.725, 20.901], [0.496, 2.32, 17.071], [2.715, 5.07, 13.59], [8.169, 7.478, 18.899], [9.6, 2.213, 18.612], [9.305, 3.983, 22.668], [4.101, 9.223, 20.705], [1.568, 2.226, 20.9], [2.981, 0.457, 19.003], [5.528, 7.504, 19.253], [3.02, 2.307, 17.091], [1.433, 8.954, 13.106], [1.738, 0.711, 17.454], [8.176, 0.451, 19.061], [10.6, 9.225, 22.297], [4.489, 5.784, 18.67], [1.25, 7.473, 22.718], [1.244, 0.477, 22.719], [5.35, 2.226, 22.296], [5.502, 3.932, 18.71], [1.248, 3.973, 22.718], [10.731, 3.968, 18.953], [4.057, 7.476, 22.66], [4.544, 9.065, 18.562], [10.599, 2.226, 22.294], [7.08, 0.588, 17.271], [8.191, 2.307, 17.213], [7.973, 6.041, 14.621], [6.824, 9.224, 20.898], [9.347, 5.728, 20.709], [5.75, 2.419, 16.574], [2.928, 9.284, 13.234], [2.981, 8.718, 15.567], [3.938, 6.03, 15.171], [9.823, 6.001, 14.205], [8.784, 9.989, 16.838], [1.105, 6.339, 13.152], [10.265, 8.16, 16.667], [3.822, 4.094, 13.358], [1.835, 2.487, 11.955], [8.056, 8.07, 15.123], [6.874, 0.168, 15.207], [5.839, 6.734, 14.602], [5.806, 8.675, 15.279], [5.987, 10.014, 12.92], [2.166, 7.302, 15.209], [6.707, 7.461, 18.16], [3.992, 3.138, 12.098]]}, "notes_on_the_results": {"known_limit": "Where our DFT code holds a lanthanide's 4f shell in the core, it uses pslibrary's PAW files with an added f projector. That projector was set by agreement with VASP, so a repeat in VASP isn't wholly independent. "}, "run_times": ["melt and quench of 2 cells with the learned potential PET-MAD, 64 runs (162 atoms): 2,083 to 5,245 s each on 4 vCPUs (AMD EPYC, Intel Xeon).", "r²SCAN relaxation in our DFT code, 128 runs (162 atoms): 116 to 1,040 s each on 16 vCPUs (AMD EPYC, Intel Xeon).", "HSE06 single point in our DFT code, 4 runs (162 atoms): 441 to 1,067 s each on 16 vCPUs (AMD EPYC, Intel Xeon)."]}